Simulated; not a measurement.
{"formula": "TiO2", "space_group": "P4_2/mnm", "property": "point defect", "of": {"defect": "interstitial Mn"}, "method": {"name": "HSE06 supercell at one k-point, with the atoms relaxed from where r²SCAN left them after a search in PBEsol, and corrected for its size", "program": "VASP 6.6.1, with our DFT code for the band gap and the permittivities, and pydefect 0.10.1 for the correction", "known_error": "Twelve levels of V to Ni in five semiconductors, none an oxide or halide, lay 0.2 eV too near the valence band on average and up to 0.75; those tests had no relaxation in the hybrid. This method failed a later check on impurities of many sorts, though it would have passed without the cases in Ge. It missed 11 of 52 measured levels, and we allowed at most a fifth. With each missed one put at a band edge, it was off by 17% of the gap on average, and a guess of mid-gap by 24%. That leaves out 54 more, which it hadn't settled or hadn't been run for. Of the 33 in hosts other than Ge it missed 2, and was off by 9%, against that guess's 24%."}, "notes": ["Charges from +7 to +1 were calculated, in a supercell of 78 atoms whose images lie 9.7 Å apart. There, at one mean-value k-point, away from Γ, VASP relaxed 46 defect structures with PBEsol, and then, with r²SCAN, the best at each charge that the defect held. A relaxation stops, often at its first step in the second functional, once it is predicted to gain under 4 meV more in the first or 8 meV in the second, and that gain is counted. One that runs out of steps may have up to 50 meV left. The size correction (after Kumagai and Oba) uses a static permittivity of over 200.", "Only its likeliest places were calculated, so a lower one may have been missed. Only the nearest neighbours are listed, so longer bonds may be left out.", "In such a compound of Ti, HSE06's gap may be too wide as well as too narrow, and the levels' depths err with it.", "The remaining notes are on the crystal's structure and ground state.", "A real form can lie above another if it is made at high pressure or temperature. DFT can also misrank two forms, as r²SCAN puts rutile above anatase, and hcp Co above bcc.", "The gap in r²SCAN is typically 20 to 30% too narrow, by our tests."], "caution": "Some of these results are doubtful; see the notes after them.", "structure": {"cell": {"a": 4.597, "c": 2.954}, "sites": [["Ti", "2a", 0, 0, 0], ["O", "4f", 0.3046, 0.3046, 0]], "relaxed_in": "r²SCAN", "starting_structure": "a measured one from the Crystallography Open Database"}, "values": {"host_band_gap_eV": 3.4, "stable_charges": null, "transition_levels": [{"charges": "+7/+4", "above_valence_band_eV": null, "below_conduction_band_eV": null}, {"charges": "+4/+3", "above_valence_band_eV": null, "below_conduction_band_eV": null}, {"charges": "+3/+2", "above_valence_band_eV": null, "below_conduction_band_eV": null}, {"charges": "+2/+1", "above_valence_band_eV": null, "below_conduction_band_eV": null}, {"charges": "+1/0", "above_valence_band_eV": null, "below_conduction_band_eV": null}]}, "ground_state": {"method": "r²SCAN", "program": "our DFT code", "energy_above_hull_meV_per_atom": 14, "magnetic_order": "none"}, "notes_on_the_results": {"notes": ["VASP then relaxed the perfect cell and eight of the defect's structures in HSE06, on the same lattice. The perfect cell's atoms moved by up to 0.01 Å, which gained 0.03 eV, and the defect's structures were given the same moves beforehand. The valence-band top is the perfect cell's highest level, moved by r²SCAN's step from its k-point to the true top. The gap of 3.40 eV is HSE06's by our DFT code on r²SCAN's structure, plus the 0.02 eV by which relaxing widened it at the cell's k-point.", "With r²SCAN, VASP also ran the states that are stable or nearly so in a larger supercell, of 192 atoms whose images lie 13.0 Å apart, but at a charge of +5, a carrier that was held in the first cell didn't stay localised there. So they all keep the first cell's energies, of which that state's is less sure than usual.", "As the Fermi level rises through the gap, the defect's charge seems to go from +7 to +4, then +3, then +2, then +1, then 0. (+7/+4) isn't settled, and came out 0.48 eV above the valence-band top and 2.92 eV below the conduction-band bottom. It takes more than one electron at once (negative U), and there the charge +6 lies 1.19 eV higher and +5 lies 0.62 eV higher. (+4/+3) isn't settled, and came out 1.90 eV above the valence-band top and 1.50 eV below the conduction-band bottom. (+3/+2) isn't settled, and came out 3.15 eV above the valence-band top and 0.25 eV below the conduction-band bottom. (+2/+1) isn't settled: at a charge of +1, a further electron may well be held like the one before it, but this method can't show by how much. (+1/0) isn't settled: at a charge of +1, a further electron may well be held like the one before it, but this method can't show by how much. It isn't known whether the defect can turn negative.", "Counting from the valence-band top, the study from r²SCAN's energies, in HSE06's gap of 3.38 eV on r²SCAN's structure, has (+6/+4) at 0.18 eV; (+4/+3) at 2.31 eV; (+3/+2) at 2.70 eV; (+2/+1) at 3.15 eV; (+1/0) not settled.", "At a charge of +3, with four unpaired electrons and 94% of the atoms' spin on one Mn, it has 6 O at 1.81 to 2.08 Å. At a charge of +2, with three unpaired electrons and 81% of the atoms' spin on one Mn, it has 6 O at 1.84 to 2.12 Å. At a charge of +4, with three unpaired electrons and 96% of the atoms' spin on one Mn, it has 6 O at 1.82 to 1.92 Å. At a charge of +7, with two unpaired electrons and 50% of the atoms' spin on one Mn, it has 6 O at 1.82 to 1.92 Å.", "The defect's own relaxation in HSE06 gained 1.51 eV at +7, 0.28 eV at +6, 0.49 eV at +5, 0.05 eV at +4, 0.05 eV at +3, 0.03 eV at +2 and 0.05 eV at +1.", "The following capture's numbers are only for information, and aren't settled, since its level isn't. At a charge of +3 the defect can capture a hole from the valence-band top, which frees 1.90 eV. The atoms then move, by 1.8 amu^½ Å in mass-weighted distance, and give 1.29 eV to phonons, so the emission peaks at 0.61 eV. Of that relaxation, 0.37 eV is the correction for the cell's size, mostly for the ions' polarisation beyond it. The motion and its forces are only those within the cell. By the forces that set off that motion, the phonons' mean energy is 66 meV, and so the Huang–Rhys factor is 20. That makes the band 0.69 eV wide at half its height in the cold, and 0.74 eV at 300 K. The two states' parabolas cross 0.07 eV up, which is the classical barrier to capture without light. Any error in HSE06's gap passes into these energies.", "Where Mn has a partly filled d or f shell, its levels are less sure, since its starting structures and spins come from semilocal functionals, and a hybrid too can misplace such a shell. At a charge of +7 the host's own atoms have taken moments in the hybrid, which the runs without spin lack. That can make it far too stable, so these levels and energies can't be trusted. At a charge of +7 the correction for the cell's size is 0.9 eV. It takes the charge as a point, and hasn't been tested here at so high a charge, so what rests on that state is less sure than usual.", "These further numbers aren't settled. By HSE06's own states, at +7, +6, +5, +4, +3, +2 and +1, (+2/+1) lies 0.45 eV inside the conduction band.", "In r²SCAN another spin lay about as low at a charge of +3. The hybrid may not have been run with that spin, so such a charge may be more stable than it seems here.", "This defect has settled charges or levels only in r²SCAN, so no other functional confirms them.", "The remaining notes are on the crystal's structure and ground state.", "The crystal lies 14 meV per atom above another structure of this formula, a measured one (COD 7206075) in space group I4_1/amd."]}, "run_times": {"this_property": ["Our DFT code, r²SCAN single point (6 atoms, 144 k-points): 5 s on 4 vCPUs (AMD EPYC).", "Our DFT code, HSE06 single point with band energies (6 atoms, 200 k-points, bands at 3 k-points): 17 s on 16 vCPUs (AMD EPYC).", "Our DFT code, r²SCAN single point with band energies (6 atoms, 490 k-points, bands at 4 k-points): 9 s on 4 vCPUs (Intel Xeon).", "Our DFT code, r²SCAN DFPT Γ-point phonons, permittivity and Born charges with their ground state (6 atoms, 216 k-points, further k-points of its own for the field's response): 23 s on 4 vCPUs (AMD EPYC).", "Our DFT code, r²SCAN DFPT Γ-point phonons with their ground state (6 atoms, 882 k-points): 14 s on 16 vCPUs (AMD EPYC).", "pydefect, finite-size charge corrections, 73 runs: 1 to 4 s each on 4 vCPUs, summing to 2.8 min.", "Its runs, timed or not, include those on the perfect crystal, and the semilocal search for the defect's structures."]}}